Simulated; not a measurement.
{"formula": "Ag2AlAsS4", "space_group": "P1", "property": "orbital make-up of the electronic states", "method": {"name": "r²SCAN, with Löwdin's projections of the states", "program": "our DFT code", "known_error": "In our tests on 61 crystals, our DFT code and VASP agreed within 0.05 eV on a centre and 1 point on a share nine times in ten, but another choice of orbitals often changes a share by 10 to 60% of itself, and typically moves a centre by 0.1 eV, or by 0.3 for an early metal's d and 0.7 for a metal's p."}, "notes": ["Our DFT code projects the states on free atoms' orbitals, made orthogonal by Löwdin's method, and our own script averages over energy, so counts and shares are approximate.", "A shell's centre is the mean energy of the middle 80% of its filled states, over all its element's atoms, and its marks are the means around their 10% and 90% points. Its count includes its share of the bonds, so a formally empty shell has one too.", "Energies are from the valence-band top, and states are counted down to −12 eV, or −17 for Al 3p, As 4s, As 4p and S 3p. A shell may have gaps between its marks, so its centre is a mean and needn't be a level. Weight in a distant band can pull a mark far out, and the centre too.", "The shares of the highest filled and the lowest empty state are means over any states that are degenerate with them. Those within 0.3 eV can differ, since a flatter band nearby can outweigh that state.", "The rest of the states lies in shells that aren't named, such as most elements' outer s, or in no orbital, as between the atoms. Most metals' empty p shells aren't projected on, so their neighbours' counts and shares take in part of that weight.", "The remaining notes are on the crystal's structure and ground state.", "r²SCAN puts Cu's and Ag's filled d levels too high, so such a compound's gap is typically 0.6 to 1.1 eV too narrow, and can close."], "structure": {"cell": {"a": 5.193, "b": 6.283, "c": 6.364, "alpha": 71.73, "beta": 67.52, "gamma": 88.49}, "sites": [["Ag", "1a", 0, 0, 0], ["Ag", "1a", 0.1957, 0.6367, 0.5636], ["Al", "1a", 0.4594, 0.4961, 0.0044], ["As", "1a", 0.6971, 0.2619, 0.4622], ["S", "1a", 0.1368, 0.186, 0.2536], ["S", "1a", 0.3862, 0.8097, 0.7777], ["S", "1a", 0.6532, 0.6141, 0.2235], ["S", "1a", 0.8047, 0.3361, 0.7593]], "relaxed_in": "r²SCAN", "starting_structure": "a calculated one from the Alexandria database"}, "values": {"filled_shells": {"Ag 4d": {"electrons_per_atom": 9.8, "centre_eV": -3.08, "lower_mark_eV": -4.3, "upper_mark_eV": -1.4}, "Al 3p": {"electrons_per_atom": 1.7, "centre_eV": null, "lower_mark_eV": null, "upper_mark_eV": -1.6}, "As 4s": {"electrons_per_atom": 1.8, "centre_eV": -10.45, "lower_mark_eV": -14.9, "upper_mark_eV": -1.9}, "As 4p": {"electrons_per_atom": 2.7, "centre_eV": null, "lower_mark_eV": null, "upper_mark_eV": -1.5}, "S 3p": {"electrons_per_atom": 4.7, "centre_eV": -3.06, "lower_mark_eV": -5.7, "upper_mark_eV": -0.6}}, "shares_within_0.3_eV_of_the_valence_band_top_percent": {"S 3p": 67, "Ag 4d": 20, "As 4p": 4, "As 4s": 3, "Al 3p": 1, "the rest": 4}, "shares_within_0.3_eV_of_the_conduction_band_bottom_percent": {"As 4p": 39, "S 3p": 29, "Al 3p": 8, "As 4s": 3, "Ag 4d": 2, "the rest": 20}, "shares_of_the_highest_filled_state_percent": {"S 3p": 70, "Ag 4d": 17, "As 4s": 5, "As 4p": 3, "Al 3p": 1, "the rest": 3}, "shares_of_the_lowest_empty_state_percent": {"As 4p": 38, "S 3p": 30, "Al 3p": 8, "As 4s": 4, "Ag 4d": 2, "the rest": 18}}, "ground_state": {"method": "r²SCAN", "program": "our DFT code", "energy_above_hull_meV_per_atom": 104, "magnetic_order": "none"}, "notes_on_the_results": {"notes": ["Part of Al 3p lies far down, among the s bands, which pull its lower mark down to −13.8 eV, and can pull its centre too, which comes out at −6.78 eV, so neither is given as a value.", "Part of As 4p lies far down, among the s bands, which pull its lower mark down to −11.9 eV, and can pull its centre too, which comes out at −4.84 eV, so neither is given as a value."]}, "run_times": {"this_property": ["Our DFT code, r²SCAN single point with density of states (8 atoms, 150 k-points, 1,200-point k-mesh for the density of states): 54 s on 16 vCPUs (AMD EPYC)."]}}